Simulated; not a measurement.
{"material": "Pd(001) on CaTiO₃(001) (orthorhombic perovskite structure)", "family": "metal films on oxides and halides", "design": {"metal": "Pd(001)", "substrate": "CaTiO3(001)"}, "interface": "Pd(001) on CaTiO₃(001) (orthorhombic perovskite structure)", "metal_structure": "fcc", "model": "A clean film on a clean face, at 0 K. It is strained to a common cell with at least six of its atoms to a layer, and never to a smaller one or a multiple of that, even where the two lattices match, so it usually meets the face at many different sites. The work of adhesion is the work to part them, or twice the metal's surface energy if that is less. The contact angle follows from it by the Young–Dupré equation.", "method": "r²SCAN+rVV10 with PAW at 450 eV, in the DFT code. The learned potential PET-MAD searched for the face's reconstruction and the film's placing, and DFT relaxed the lowest that it found, with the ceramic's lower half held and the film's outer layers rigid. There is no dipole correction. Each material's crystal and surface energy, and an insulator's band edges, were calculated once beforehand, and aren't among this design's timed runs.", "check_against_measurements": {"summary": "The work of adhesion was compared with published wetting, mostly read at second hand (Harding 1970, Ogino 1973, Li 1992, Gladkikh 2015, and others). Nearly all is of liquid drops, whose works were divided by 0.78, the median ratio of the liquids' measured tensions to the calculated surface energies. On 46 pairs, changes were 0.73 J/m² off, against 0.84 for predicting none, but changes of substrate alone were no better than predicting none, and Fe, Co and Ni on silica came out about 1 J/m² too low. So the least change is supported only for a change of metal. A single contact angle, fitted to all pairs, does better, at 0.60. Pairs that reacted in the laboratory were left out, though some are allowed here, such as Ti on MgO. The angle was not scored, and the height and the barrier are unchecked. Three pairs that were found later, on Y₂O₃ and BaTiO₃, were missed by 0.4 to 0.6 J/m², and leave those figures nearly as they are. Only 16 of the listed crystals were compared, so the rest are unchecked, as are films of Sb, Bi and compounds.", "properties": {"work of adhesion": {"bar": "missed, with an error in a change of 0.73 J/m² where at most 0.45 was allowed, and 73% of signs right where 80% were needed", "least_change_taken_as_resolved": "0.8 J/m²"}}, "failed": {"a work of adhesion's change between two substrates": "an error in a change of 0.68 J/m², against a bar of 0.45 and 0.60 for predicting no change"}}, "known_limit": "The work to part is the strained film's, while the metal's surface energy is the unstrained one. The contact angle, the cap on the work of adhesion and any interface energy therefore mix the two, and may be biased where the strain changes the film's area by over 5%, as it does in this cell. The size of that bias wasn't calculated.", "warnings": ["A barrier below about 1 eV may be no barrier at all, since r²SCAN's Fermi level stops near its own conduction edge, which lies up to 0.8 eV below HSE06's.", "There is no Hubbard U, and no spin unless the metal is a magnet, so electrons that pass to the oxide's cations are poorly described."], "work_of_adhesion_J_per_m2": 1.23, "work_to_part_J_per_m2": 1.23, "work_to_part_before_sides_relax_J_per_m2": 1.42, "work_to_part_by_PET_MAD_J_per_m2": 0.76, "given_back_as_sides_relax_J_per_m2": {"film": 0.05, "ceramic": 0.14}, "contact_angle_degrees": 114, "metal_surface_energy_J_per_m2": 2.1, "ceramic_surface_energy_mean_of_both_faces_J_per_m2": 1.35, "first_layer_above_highest_ceramic_atom_angstrom": 1.94, "first_layer_to_nearest_ceramic_atom": {"Pd–O": {"least_angstrom": 2.09, "mean_angstrom": 2.67, "film_atoms": 12, "film_atoms_near_the_least": 5, "near_means_within_angstrom": 0.35}, "Pd–Ca": {"least_angstrom": 2.81, "mean_angstrom": 3.34, "film_atoms": 12, "film_atoms_near_the_least": 2, "near_means_within_angstrom": 0.35}, "Pd–Ti": {"least_angstrom": 3.01, "mean_angstrom": 3.57, "film_atoms": 12, "film_atoms_near_the_least": 4, "near_means_within_angstrom": 0.35}}, "in_the_top_angstrom_of_a_cell_of_the_bare_face": "4 O, 2 Ca and 2 Ti", "area_angstrom2": 82.7, "film_principal_strains": [-0.0225, -0.069], "angle_as_laid_between_film_shortest_in_plane_bond_and_face_shortest_repeat_degrees": 46.4, "k_mesh": [4, 3, 1], "electron_barrier_with_HSE06_edges_eV": 0.76, "ceramic_HSE06_gap_on_its_mesh_eV": 3.94, "barrier_range_over_the_middle_atoms_eV": 0.56, "barrier_definition": "The bulk's HSE06 conduction edge, lined up on the electrostatic potential at the slab's middle atoms, less the slab's r²SCAN+rVV10 Fermi level. The range is the span of those atoms' line-ups. That span is between single sites of a thin, relaxed slab, and isn't the mean's error. In 173 test designs the innermost atoms alone moved the mean by at most about 0.25 eV.", "bulk_HSE06_and_r2SCAN_edges_seconds_on_16_CPUs": 83, "crystals": ["CaTiO₃ is indexed in Pnma, with a = 5.435 Å, b = 7.608 Å, c = 5.350 Å, as DFT relaxed it. It started from the Crystallography Open Database's entry 1567488, which PET-MAD relaxed first."], "structure_relaxed_by_PET_MAD": {"cell_angstrom": [[0.0, 7.608, 0.0], [-10.869, 0.0, 0.0], [0.0, 0.0, 29.058]], "elements": ["O", "O", "O", "O", "O", "O", "Ca", "Ca", "Ti", "Ti", "Ti", "Ti", "Ca", "Ca", "O", "O", "O", "O", "O", "O", "O", "O", "O", "O", "O", "O", "Ca", "Ca", "Ti", "Ti", "Ti", "Ti", "Ca", "Ca", "O", "O", "O", "O", "O", "O", "O", "O", "O", "O", "O", "O", "Ca", "Ca", "Ti", "Ti", "Ti", "Ti", "Ca", "Ca", "O", "O", "O", "O", "O", "O", "O", "O", "O", "O", "O", "O", "Ca", "Ca", "Ti", "Ti", "Ti", "Ti", "Ca", "Ca", "O", "O", "O", "O", "O", "O", "Pd", "Pd", "Pd", "Pd", "Pd", "Pd", "Pd", "Pd", "Pd", "Pd", "Pd", "Pd", "Pd", "Pd", "Pd", "Pd", "Pd", "Pd", "Pd", "Pd", "Pd", "Pd", "Pd", "Pd", "Pd", "Pd", "Pd", "Pd", "Pd", "Pd", "Pd", "Pd", "Pd", "Pd", "Pd", "Pd", "Pd", "Pd", "Pd", "Pd", "Pd", "Pd", "Pd", "Pd", "Pd", "Pd", "Pd", "Pd"], "positions_angstrom": [[-0.917, 3.744, 5.5], [-6.352, 3.744, 5.5], [-0.917, 0.058, 5.5], [-6.352, 0.058, 5.5], [-2.886, 5.705, 5.98], [-8.32, 5.705, 5.98], [-5.208, 1.901, 6.401], [-10.643, 1.901, 6.401], [-2.404, 7.555, 6.432], [-7.839, 7.555, 6.432], [-2.404, 3.855, 6.432], [-7.839, 3.855, 6.432], [-10.681, 5.705, 6.199], [-5.246, 5.705, 6.199], [-2.844, 1.901, 6.447], [-8.278, 1.901, 6.447], [-4.314, 3.99, 7.495], [-9.748, 3.99, 7.495], [-4.314, 7.42, 7.495], [-9.749, 7.42, 7.495], [-1.641, 4.058, 8.058], [-7.075, 4.058, 8.058], [-1.641, 7.352, 8.058], [-7.075, 7.352, 8.058], [-0.138, 1.902, 8.684], [-5.572, 1.902, 8.684], [-2.866, 5.705, 9.132], [-8.301, 5.705, 9.132], [-5.295, 0.014, 9.054], [-10.73, 0.014, 9.054], [-5.295, 3.789, 9.054], [-10.73, 3.789, 9.054], [-2.463, 1.901, 9.134], [-7.897, 1.901, 9.134], [-5.307, 5.705, 9.452], [-10.742, 5.705, 9.452], [-3.856, 3.496, 10.22], [-9.291, 3.496, 10.22], [-3.856, 0.308, 10.22], [-9.291, 0.308, 10.22], [-1.134, 3.515, 10.703], [-6.569, 3.511, 10.726], [-1.135, 0.29, 10.702], [-6.569, 0.293, 10.727], [-2.607, 5.707, 11.443], [-8.033, 5.706, 11.452], [-5.183, 1.902, 11.777], [-10.605, 1.902, 11.748], [-2.598, 0.016, 11.828], [-8.017, 0.009, 11.87], [-2.598, 3.786, 11.829], [-8.017, 3.791, 11.872], [-0.138, 5.704, 11.72], [-5.568, 5.706, 11.762], [-2.851, 1.903, 12.192], [-8.295, 1.903, 12.242], [-4.361, 4.052, 12.856], [-9.818, 4.078, 12.857], [-4.361, 7.359, 12.858], [-9.819, 7.335, 12.856], [-1.621, 3.998, 13.408], [-7.047, 4.007, 13.448], [-1.622, 7.419, 13.409], [-7.049, 7.41, 13.45], [-0.111, 1.904, 14.282], [-5.536, 1.904, 14.299], [-2.626, 5.708, 14.638], [-7.93, 5.708, 14.801], [-5.182, 7.587, 14.473], [-10.68, 7.568, 14.426], [-5.182, 3.825, 14.471], [-10.679, 3.845, 14.426], [-2.465, 1.904, 14.495], [-7.9, 1.9, 14.582], [-5.483, 5.707, 14.856], [-0.225, 5.707, 14.928], [-3.644, 3.691, 15.418], [-9.147, 3.742, 15.412], [-3.645, 0.119, 15.421], [-9.149, 0.066, 15.412], [-11.658, 5.712, 17.223], [-11.694, 9.52, 17.326], [-13.498, 7.618, 17.294], [-15.38, 5.715, 17.454], [-13.503, 11.42, 17.294], [-15.368, 9.515, 17.476], [-17.172, 7.622, 17.373], [-18.942, 5.715, 17.628], [-17.169, 11.414, 17.375], [-18.927, 9.519, 17.579], [-9.874, 7.64, 17.376], [-9.871, 11.399, 17.376], [-9.952, 5.716, 19.536], [-9.947, 9.52, 19.537], [-11.724, 7.613, 19.386], [-13.488, 5.717, 19.454], [-11.725, 11.428, 19.386], [-13.495, 9.52, 19.496], [-15.307, 7.614, 19.504], [-17.118, 5.717, 19.557], [-15.307, 11.427, 19.504], [-17.118, 9.52, 19.543], [-18.965, 7.623, 19.566], [-18.964, 11.418, 19.566], [-11.71, 5.718, 21.612], [-11.71, 9.522, 21.612], [-13.521, 7.62, 21.612], [-15.333, 5.718, 21.612], [-13.521, 11.424, 21.612], [-15.333, 9.522, 21.612], [-17.144, 7.62, 21.612], [-18.956, 5.718, 21.612], [-17.144, 11.424, 21.612], [-18.956, 9.522, 21.612], [-9.898, 7.62, 21.612], [-9.898, 11.424, 21.612], [-9.898, 5.718, 23.558], [-9.898, 9.522, 23.558], [-11.71, 7.62, 23.558], [-13.521, 5.718, 23.558], [-11.71, 11.424, 23.558], [-13.521, 9.522, 23.558], [-15.333, 7.62, 23.558], [-17.144, 5.718, 23.558], [-15.333, 11.424, 23.558], [-17.144, 9.522, 23.558], [-18.956, 7.62, 23.558], [-18.956, 11.424, 23.558]]}, "structure_relaxed_by_DFT": {"cell_angstrom": [[0.0, 7.608, 0.0], [-10.869, 0.0, 0.0], [0.0, 0.0, 29.058]], "elements": ["O", "O", "O", "O", "O", "O", "Ca", "Ca", "Ti", "Ti", "Ti", "Ti", "Ca", "Ca", "O", "O", "O", "O", "O", "O", "O", "O", "O", "O", "O", "O", "Ca", "Ca", "Ti", "Ti", "Ti", "Ti", "Ca", "Ca", "O", "O", "O", "O", "O", "O", "O", "O", "O", "O", "O", "O", "Ca", "Ca", "Ti", "Ti", "Ti", "Ti", "Ca", "Ca", "O", "O", "O", "O", "O", "O", "O", "O", "O", "O", "O", "O", "Ca", "Ca", "Ti", "Ti", "Ti", "Ti", "Ca", "Ca", "O", "O", "O", "O", "O", "O", "Pd", "Pd", "Pd", "Pd", "Pd", "Pd", "Pd", "Pd", "Pd", "Pd", "Pd", "Pd", "Pd", "Pd", "Pd", "Pd", "Pd", "Pd", "Pd", "Pd", "Pd", "Pd", "Pd", "Pd", "Pd", "Pd", "Pd", "Pd", "Pd", "Pd", "Pd", "Pd", "Pd", "Pd", "Pd", "Pd", "Pd", "Pd", "Pd", "Pd", "Pd", "Pd", "Pd", "Pd", "Pd", "Pd", "Pd", "Pd"], "positions_angstrom": [[-0.917, 3.744, 5.5], [-6.352, 3.744, 5.5], [-0.917, 0.058, 5.5], [-6.352, 0.058, 5.5], [-2.886, 5.705, 5.98], [-8.32, 5.705, 5.98], [-5.208, 1.901, 6.401], [-10.643, 1.901, 6.401], [-2.404, 7.555, 6.432], [-7.839, 7.555, 6.432], [-2.404, 3.855, 6.432], [-7.839, 3.855, 6.432], [-10.681, 5.705, 6.199], [-5.246, 5.705, 6.199], [-2.844, 1.901, 6.447], [-8.278, 1.901, 6.447], [-4.314, 3.99, 7.495], [-9.748, 3.99, 7.495], [-4.314, 7.42, 7.495], [-9.749, 7.42, 7.495], [-1.641, 4.058, 8.058], [-7.075, 4.058, 8.058], [-1.641, 7.352, 8.058], [-7.075, 7.352, 8.058], [-0.138, 1.902, 8.684], [-5.572, 1.902, 8.684], [-2.866, 5.705, 9.132], [-8.301, 5.705, 9.132], [-5.295, 0.014, 9.054], [-10.73, 0.014, 9.054], [-5.295, 3.789, 9.054], [-10.73, 3.789, 9.054], [-2.463, 1.901, 9.134], [-7.897, 1.901, 9.134], [-5.307, 5.705, 9.452], [-10.742, 5.705, 9.452], [-3.856, 3.496, 10.22], [-9.291, 3.496, 10.22], [-3.856, 0.308, 10.22], [-9.291, 0.308, 10.22], [-1.134, 3.512, 10.689], [-6.568, 3.502, 10.705], [-1.134, 0.292, 10.689], [-6.568, 0.302, 10.705], [-2.616, 5.706, 11.431], [-8.02, 5.706, 11.435], [-5.186, 1.902, 11.782], [-10.601, 1.902, 11.743], [-2.605, 0.018, 11.818], [-8.016, 0.009, 11.852], [-2.605, 3.786, 11.818], [-8.016, 3.795, 11.852], [-0.169, 5.706, 11.72], [-5.573, 5.706, 11.772], [-2.846, 1.902, 12.181], [-8.28, 1.902, 12.231], [-4.356, 4.052, 12.843], [-9.813, 4.083, 12.816], [-4.357, 7.36, 12.842], [-9.813, 7.328, 12.816], [-1.62, 4.0, 13.396], [-7.027, 4.019, 13.427], [-1.62, 7.411, 13.395], [-7.027, 7.392, 13.427], [-0.1, 1.902, 14.239], [-5.528, 1.902, 14.267], [-2.644, 5.706, 14.624], [-7.914, 5.706, 14.766], [-5.183, 7.596, 14.462], [-10.673, 7.56, 14.387], [-5.183, 3.816, 14.461], [-10.673, 3.852, 14.388], [-2.436, 1.903, 14.473], [-7.898, 1.902, 14.554], [-5.425, 5.706, 14.846], [-0.229, 5.706, 14.89], [-3.622, 3.662, 15.385], [-9.125, 3.746, 15.337], [-3.621, 0.141, 15.384], [-9.125, 0.059, 15.337], [-11.67, 5.714, 17.202], [-11.719, 9.52, 17.304], [-13.523, 7.614, 17.253], [-15.43, 5.715, 17.349], [-13.524, 11.424, 17.254], [-15.413, 9.519, 17.372], [-17.196, 7.624, 17.259], [-18.951, 5.716, 17.569], [-17.197, 11.414, 17.261], [-18.925, 9.518, 17.515], [-9.872, 7.654, 17.287], [-9.871, 11.383, 17.287], [-9.961, 5.715, 19.444], [-9.947, 9.519, 19.445], [-11.74, 7.612, 19.324], [-13.518, 5.715, 19.367], [-11.74, 11.426, 19.325], [-13.526, 9.519, 19.413], [-15.328, 7.612, 19.402], [-17.126, 5.715, 19.469], [-15.328, 11.425, 19.403], [-17.124, 9.519, 19.458], [-18.97, 7.623, 19.47], [-18.97, 11.415, 19.47], [-11.721, 5.715, 21.5], [-11.721, 9.519, 21.5], [-13.532, 7.617, 21.5], [-15.344, 5.715, 21.5], [-13.532, 11.421, 21.5], [-15.344, 9.519, 21.5], [-17.156, 7.617, 21.5], [-18.967, 5.715, 21.5], [-17.156, 11.421, 21.5], [-18.967, 9.519, 21.5], [-9.909, 7.617, 21.5], [-9.909, 11.421, 21.5], [-9.909, 5.715, 23.446], [-9.909, 9.519, 23.446], [-11.721, 7.617, 23.446], [-13.532, 5.715, 23.446], [-11.721, 11.421, 23.446], [-13.532, 9.519, 23.446], [-15.344, 7.617, 23.446], [-17.156, 5.715, 23.446], [-15.344, 11.421, 23.446], [-17.156, 9.519, 23.446], [-18.967, 7.617, 23.446], [-18.967, 11.421, 23.446]]}, "run_times": ["search of a film's placings with PET-MAD (128 atoms): 129 s on 16 vCPUs (AMD EPYC).", "r²SCAN+rVV10 relaxation of a slab, 5 runs (48 to 128 atoms): 65 to 842 s each on 16 vCPUs (AMD EPYC, Intel Xeon).", "r²SCAN+rVV10 levels of a slab (128 atoms): 193 s on 16 vCPUs (AMD EPYC)."]}